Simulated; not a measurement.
{"formula": "Rb3PdO2", "space_group": "Pnnm", "property": "refractive index and optical absorption", "method": {"name": "r²SCAN+rVV10 by independent particles, moved to HSE06's gap, without excitons, local fields, phonons or spin–orbit coupling", "program": "dft", "known_error": "We have no test on magnets, and in our tests on 54 other crystals with direct gaps over 1.2 eV, it missed the refractive index measured below the gap by 3% on average."}, "notes": ["The onsets share the error of HSE06's gap. In our one test on a magnet of a 4d or 5d metal HSE06's gap was about 2 eV wider than the measured one, and in 44 magnetic insulators of 3d metals it missed by 0.7 eV on average.", "The remaining notes are on the crystal's structure and ground state.", "Without a U, the gap in r²SCAN+rVV10 of a compound with moments on an open d shell can be several times too narrow.", "r²SCAN+rVV10 can choose the wrong magnetic order, or give one to a crystal that really has none."], "caution": "Some of these results are doubtful; see the notes after them.", "values": {"refractive_index_at_long_wavelengths": 1.93, "electronic_permittivity": 3.74, "refractive_index_at_589_nm": 1.82, "refractive_index_at_589_nm_by_polarisation": {"along a": 1.69, "along b": 2.0, "along c": 1.76}, "birefringence_at_long_wavelengths": 0.091, "birefringence_at_589_nm": 0.314, "abbe_number": null, "onset_of_direct_absorption_at_1_per_μm_eV": 1.89, "onset_above_band_gap_eV": 0.08, "onset_of_direct_absorption_at_10_per_μm_eV": 1.92, "direct_absorption_at_589_nm_per_μm": 0, "efficiency_of_an_ideal_solar_cell_0.5_μm_thick_by_direct_absorption_percent": 9.2}, "structure": {"cell": {"a": 6.022, "b": 10.85, "c": 4.49}, "sites": [["Rb", "2a", 0, 0, 0], ["Rb", "4g", 0.391, 0.2362, 0], ["Pd", "2c", 0, 0.5, 0], ["O", "4g", 0.2509, 0.6126, 0]], "relaxed_in": "r²SCAN+rVV10", "starting_structure": "a calculated one from the Alexandria database"}, "ground_state": {"method": "r²SCAN+rVV10", "program": "dft", "energy_above_hull_meV_per_atom": 55, "magnetic_order": "antiferromagnetic"}, "notes_on_the_results": {"notes": ["Every transition is moved up by 1.52 eV, which makes the least direct gap 1.89 eV, as in HSE06. The band gap in HSE06 is 1.81 eV, and without phonons nothing is absorbed between the two.", "The transition across r²SCAN+rVV10's least direct gap is forbidden or nearly so: its Kane energy 2|p|²/m is under 0.01 eV. The first transition at that point whose mean Kane energy is 1 eV or more lies 2.00 eV higher. But absorption is strong just above that gap, so the transition across the least direct gap doesn't describe the edge.", "Up to 9 eV, the mean ε₂, smoothed by 0.1 eV, has 6 peaks, of which the lowest in energy and the most prominent are 1.3 at 1.9 eV, 6.3 at 3.9 eV, 3.7 at 5.2 eV and 2.3 at 9.0 eV.", "The mean index doesn't rise from 656 nm to 486, where it is 2.47 and 2.03, so it has no Abbe number.", "The mean indices, the absorption, its onsets and the efficiency are from n and k averaged over the three principal polarisations, whose permittivities are the eigenvalues of the complex tensor. The electronic permittivity is the mean of those eigenvalues in the static limit, and so needn't be the mean index squared.", "Sunlight (AM1.5G) offers 19.4 mA/cm² above the band gap of 1.81 eV, of which a film 500 nm thick on a mirror, with no reflection at its front, absorbs 6.7 by direct transitions. With only the radiative loss of a perfect absorber with that gap, a film's efficiency would be 9.2%. That is as uncertain as the absorption near the edge.", "The shift exceeds the gap that it corrects, so the strength of the absorption near the edge is uncertain. Where that absorption is strong, the index is uncertain too, even at long wavelengths. A first run for the transitions at the least direct gap, which isn't listed, settled in another electronic state. It was repeated with the program's search for lower states left on, as it is by default, and then reached the ground state's energy. In a magnet one shift for all transitions is crude, and those within an ion's own shell, which colour many such crystals, are missing.", "The order of its spins splits polarisations that the given structure makes alike, so the spread of the onsets is unsure, and the birefringence may owe something to that order.", "HSE06 can hold up moments and open a false gap in a compound of a 4d or 5d metal that is really a metal, as many ruthenates and molybdates are."]}, "run_times": {"this_property": ["HSE06 single point with band energies (24 atoms, 16 k-points, bands at 6 k-points, spin-polarised): 79 s on 32 vCPUs (Intel Xeon).", "r²SCAN+rVV10 single point with independent-particle optics (24 atoms, 60 k-points, 30-point k-mesh for the optics, 241 bands, k·p interpolation between the k-points, spin-polarised): 3.1 min on 16 vCPUs (Intel Xeon).", "r²SCAN+rVV10 single point with independent-particle optics (24 atoms, 60 k-points, 1 k-point for the optics, 50 empty bands, spin-polarised): 3.3 min on 4 vCPUs (Intel Xeon).", "Together these used 1.7 vCPU-hours."]}}